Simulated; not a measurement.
{"material": "amorphous SiO₂/largely crystalline HfO₂ with an oxide layer of 75% Ce and 25% Sr", "family": "dipole layers between amorphous silica and largely crystalline hafnia", "design": {"dopant": "Sr", "codopant": "Ce", "share": 75}, "added_cations_1e14_per_cm2": {"Ce": 5.44, "Sr": 1.81}, "method": "Learned potentials made this structure. NEP89 quenched the two films, and PET-MAD relaxed them, and then, with every mass set to 25 u, melted the middle of the stack at 5000 K, held it at 3200 K for 4.5 ps, cooled it to 1400 K in 9 ps and then to 100 K, and relaxed it. r²SCAN at 500 eV (PAW, Γ point, dipole correction) then relaxed it for up to 12 steps, towards 0.12 eV/Å. Atoms tagged 0 stayed where the potentials put them, and those tagged 2 moved as one body. The undoped stacks' and crystalline oxides' values were calculated beforehand in the DFT code, with the same PAW files. A threshold shift is the vacuum step of a blank, which is the same stack with a layer of HfO₂, less this stack's.", "check_against_measurements": "This method missed its check: for six elements, differences between mean shifts were 0.32 V off, where 0.25 was allowed and predicting no change gives 0.44. That supports a large change's direction, and not its size. The other quantities are unchecked. No measured shift was compared for Ce. Measured with Sr alone, in other stacks: the most negative of five caps of unknown dose (Kirsch et al., Applied Physics Letters, 2008), whose shifts were 0.25 to 0.6 V in size (Sivasubramani et al., VLSI Symposium 2007).", "limits": "There is no silicon channel, gate metal or fixed charge, and the layer was put at the interface by hand. The potentials have no explicit long-range electrostatics. PET-MAD's energies favour large dipoles more than r²SCAN's do, so it probably exaggerates differences between layers. The slab's free faces can set its gap. The melt's height is fixed by an assumed volume for each oxide, which the added thickness mostly repeats.", "note": "This is one small glass. Its step scatters from glass to glass by 0.6 to 1.2 V, depending on the layer, so only the mean of many is a prediction. A state's shares are as the DFT code divides it among the atoms, and another division would give other shares.", "zero_of_the_shifts": "The blank only adds HfO₂ to HfO₂, which should shift nothing, yet its vacuum step lies 0.26 ± 0.05 V from that of the stack with no layer, for an unknown cause. So the zero of these shifts is unsure by about that much, and those from the blank were mostly more negative than the measured ones.", "threshold_shift_of_all_cells_V": {"mean": -0.599, "standard_error": 0.063, "cells": 122, "mean_from_the_stack_with_no_layer": -0.347}, "r2SCAN": {"vacuum_step_hafnia_less_silica_eV": -1.112, "slab_gap_eV": 1.487, "highest_filled_state_shares": {"Si": 0.0, "O": 0.95, "Hf": 0.04, "Sr": 0.0, "Ce": 0.0}, "lowest_empty_state_shares": {"Si": 0.0, "O": 0.04, "Hf": 0.0, "Sr": 0.0, "Ce": 0.96}, "threshold_shift_V": -0.729, "largest_force_left_eV_per_angstrom": 0.349, "dopants": {"Ce": {"effective_coordination_number": 4.81, "oxygen_bond_angstrom": 2.211, "share_of_its_oxygens_on_Si": 0.31, "share_of_its_oxygens_on_Hf": 0.58}, "Sr": {"effective_coordination_number": 5.24, "oxygen_bond_angstrom": 2.547, "share_of_its_oxygens_on_Si": 0.3, "share_of_its_oxygens_on_Hf": 0.6}}, "Si_O_Si_bridges": 44, "oxygens_on_one_Si": 8, "O_O_bonds": 0}, "structure_from_the_learned_potentials": {"cell_angstrom": [10.5, 10.5, 30.0], "elements": "Si O O O O Si Si O O O Si O Si O O Si Si O Si Si O O O O O O O Si O O Si O O O O O O O Si O Si Si O O Si O Si O O O O Si O O O O Si O O O Si O O Si O O Si O O Si Si Si O O O O Hf O O Hf Hf O O O O O Hf O O O O O Hf O O O Hf O O O O O O Hf O O Hf Hf Hf O O O O O Hf O O Hf Hf Hf O O Hf O O Hf O O O O Hf Hf O O Hf O Hf O Hf Hf O Hf Hf O O O Sr Ce Ce O O O O O O O Ce O O Ce O Ce Sr Ce O O", "tags": "1111101001001000110101010100110100111100100110101001001000011110010110111121112112111211121211222122111121221212211111122222212121221122221222221111111111111111111111", "positions_angstrom": [[8.139, 1.849, 14.48], [1.042, 6.351, 15.343], [1.996, 8.314, 11.69], [9.258, 1.413, 13.37], [10.397, 4.163, 12.296], [1.683, 9.349, 6.149], [9.096, 7.013, 9.798], [3.358, 4.165, 8.745], [4.925, 0.256, 5.907], [8.526, 8.475, 10.298], [9.61, 0.079, 6.334], [5.833, 0.377, 8.374], [3.384, 1.792, 11.546], [0.012, 7.313, 9.026], [5.95, 8.423, 5.577], [5.747, 9.278, 8.644], [8.76, 2.191, 10.194], [2.055, 2.693, 11.787], [7.364, 8.308, 6.422], [5.17, 2.52, 13.985], [2.105, 6.207, 7.993], [9.21, 6.05, 11.08], [8.967, 1.576, 6.156], [8.849, 2.894, 15.482], [4.511, 8.769, 7.698], [5.391, 8.757, 10.074], [7.072, 8.589, 8.005], [4.584, 9.181, 6.104], [10.354, 2.507, 10.326], [3.236, 0.184, 11.724], [1.116, 0.447, 8.454], [4.555, 2.272, 12.509], [8.209, 4.13, 6.846], [3.106, 8.949, 5.426], [9.203, 9.396, 12.663], [3.152, 6.111, 13.071], [8.163, 5.002, 13.289], [6.772, 9.488, 12.062], [8.014, 2.541, 7.078], [8.266, 6.064, 8.746], [8.274, 9.674, 11.383], [0.682, 6.831, 7.621], [0.907, 7.991, 6.543], [0.861, 0.159, 12.413], [5.84, 8.265, 11.517], [1.533, 2.036, 8.439], [10.119, 0.014, 13.409], [8.243, 2.182, 8.65], [1.424, 4.763, 10.195], [2.145, 10.183, 7.461], [6.48, 2.259, 6.67], [1.845, 9.91, 11.401], [10.131, 0.107, 7.891], [10.202, 5.732, 6.965], [6.768, 2.268, 13.762], [7.892, 6.78, 6.252], [8.597, 5.654, 7.196], [3.987, 2.076, 7.479], [8.492, 9.428, 6.014], [8.411, 0.672, 10.743], [0.858, 3.546, 11.123], [3.402, 6.479, 10.391], [8.134, 3.476, 11.032], [5.31, 1.259, 7.111], [0.48, 10.253, 5.455], [3.748, 1.96, 9.994], [3.064, 2.584, 8.677], [1.321, 10.253, 9.905], [4.473, 8.129, 12.379], [2.675, 5.5, 9.312], [3.177, 7.185, 11.892], [8.887, 4.68, 11.883], [9.022, 5.304, 18.942], [5.253, 8.09, 18.812], [1.936, 9.282, 22.76], [7.901, 0.577, 15.47], [7.032, 9.451, 18.975], [5.43, 0.198, 18.937], [8.935, 9.282, 22.759], [3.675, 9.416, 19.196], [1.934, 6.773, 20.407], [3.687, 8.956, 24.573], [7.404, 7.858, 20.126], [6.319, 7.306, 14.937], [10.482, 7.817, 20.348], [1.932, 1.309, 22.559], [0.257, 4.09, 19.042], [0.224, 5.365, 20.909], [1.949, 5.411, 18.956], [5.436, 4.03, 22.759], [7.155, 0.161, 20.897], [8.936, 4.034, 22.762], [5.39, 6.748, 20.438], [1.98, 0.267, 19.009], [3.685, 1.263, 24.513], [0.185, 6.515, 24.523], [3.687, 10.394, 23.042], [2.004, 8.206, 18.846], [7.186, 6.514, 24.518], [1.937, 4.033, 22.757], [3.671, 7.931, 20.714], [3.516, 3.854, 16.978], [3.708, 0.174, 20.888], [5.471, 1.598, 20.431], [0.188, 3.704, 24.572], [6.979, 8.696, 17.124], [5.435, 7.809, 24.149], [0.185, 10.396, 23.043], [5.849, 6.944, 17.038], [7.184, 3.704, 24.574], [0.189, 0.162, 20.913], [0.185, 8.957, 24.572], [8.933, 1.31, 22.562], [5.301, 5.563, 18.759], [3.662, 4.161, 19.093], [9.144, 2.572, 18.551], [3.726, 2.741, 20.667], [8.921, 1.499, 20.382], [8.892, 6.503, 20.509], [8.935, 7.81, 24.149], [8.937, 6.561, 22.565], [3.687, 6.513, 24.521], [5.435, 2.558, 24.148], [5.433, 1.309, 22.562], [0.185, 1.263, 24.515], [1.963, 1.635, 20.504], [7.184, 8.955, 24.573], [7.24, 2.674, 20.402], [5.433, 6.557, 22.565], [7.1, 5.446, 20.908], [8.936, 2.558, 24.148], [1.935, 7.811, 24.152], [1.491, 3.847, 14.648], [4.021, 6.836, 16.235], [0.186, 5.148, 23.049], [5.437, 9.28, 22.756], [3.687, 5.147, 23.047], [7.186, 1.262, 24.519], [0.373, 9.442, 19.259], [7.186, 5.146, 23.047], [1.934, 6.561, 22.568], [1.936, 2.558, 24.144], [7.187, 10.396, 23.045], [3.686, 3.704, 24.572], [2.013, 2.862, 18.836], [10.486, 9.42, 17.341], [5.972, 9.776, 15.072], [6.1, 5.874, 13.574], [10.154, 4.747, 15.156], [0.159, 2.667, 20.597], [6.517, 6.819, 11.652], [4.955, 4.091, 14.333], [0.17, 4.283, 17.041], [1.306, 1.415, 16.403], [7.048, 5.342, 16.82], [4.614, 1.477, 15.08], [3.262, 1.597, 16.972], [8.881, 10.444, 18.96], [5.286, 2.834, 18.675], [7.21, 4.032, 18.507], [3.639, 9.964, 17.081], [2.929, 5.168, 15.26], [1.775, 8.56, 16.044], [9.83, 0.863, 16.711], [3.733, 5.421, 20.856], [0.077, 10.102, 14.865]]}, "structure_after_r2SCAN": {"cell_angstrom": [10.5, 10.5, 30.0], "elements": "Si O O O O Si Si O O O Si O Si O O Si Si O Si Si O O O O O O O Si O O Si O O O O O O O Si O Si Si O O Si O Si O O O O Si O O O O Si O O O Si O O Si O O Si O O Si Si Si O O O O Hf O O Hf Hf O O O O O Hf O O O O O Hf O O O Hf O O O O O O Hf O O Hf Hf Hf O O O O O Hf O O Hf Hf Hf O O Hf O O Hf O O O O Hf Hf O O Hf O Hf O Hf Hf O Hf Hf O O O Sr Ce Ce O O O O O O O Ce O O Ce O Ce Sr Ce O O", "tags": "1111101001001000110101010100110100111100100110101001001000011110010110111121112112111211121211222122111121221212211111122222212121221122221222221111111111111111111111", "positions_angstrom": [[7.891, 1.616, 14.401], [0.986, 5.88, 15.127], [2.0, 8.312, 11.665], [9.198, 1.257, 13.46], [10.409, 4.115, 12.301], [1.683, 9.349, 6.149], [9.097, 7.001, 9.795], [3.358, 4.165, 8.745], [4.925, 0.256, 5.907], [8.493, 8.454, 10.238], [9.61, 0.079, 6.334], [5.833, 0.377, 8.374], [3.346, 1.801, 11.52], [0.012, 7.313, 9.026], [5.95, 8.423, 5.577], [5.747, 9.278, 8.644], [8.741, 2.198, 10.187], [1.979, 2.639, 11.733], [7.364, 8.308, 6.422], [5.077, 2.546, 13.949], [2.105, 6.207, 7.993], [9.22, 6.035, 11.087], [8.967, 1.576, 6.156], [8.473, 2.598, 15.542], [4.511, 8.769, 7.698], [5.413, 8.708, 10.062], [7.072, 8.589, 8.005], [4.584, 9.181, 6.104], [10.327, 2.537, 10.264], [3.226, 0.2, 11.743], [1.116, 0.447, 8.454], [4.434, 2.437, 12.476], [8.209, 4.13, 6.846], [3.106, 8.949, 5.426], [9.272, 9.298, 12.523], [3.191, 6.106, 13.04], [8.199, 4.943, 13.323], [6.797, 9.53, 12.004], [8.014, 2.541, 7.078], [8.266, 6.064, 8.746], [8.285, 9.661, 11.316], [0.682, 6.831, 7.621], [0.907, 7.991, 6.543], [0.912, 0.092, 12.577], [5.848, 8.297, 11.542], [1.533, 2.036, 8.439], [10.08, -0.148, 13.437], [8.243, 2.182, 8.65], [1.415, 4.773, 10.187], [2.145, 10.183, 7.461], [6.48, 2.259, 6.67], [1.831, 9.918, 11.441], [10.131, 0.107, 7.891], [10.202, 5.732, 6.965], [6.636, 2.195, 13.604], [7.892, 6.78, 6.252], [8.597, 5.654, 7.196], [3.987, 2.076, 7.479], [8.492, 9.428, 6.014], [8.445, 0.676, 10.732], [0.834, 3.54, 11.072], [3.415, 6.475, 10.382], [8.13, 3.473, 11.054], [5.31, 1.259, 7.111], [0.48, 10.253, 5.455], [3.749, 1.946, 9.981], [3.064, 2.584, 8.677], [1.284, 10.306, 9.952], [4.457, 8.183, 12.36], [2.675, 5.5, 9.312], [3.197, 7.198, 11.875], [8.904, 4.67, 11.897], [8.74, 5.351, 18.952], [4.932, 8.132, 18.841], [1.599, 9.253, 22.786], [7.498, 0.27, 15.211], [6.676, 9.443, 19.088], [5.094, 0.21, 18.951], [8.597, 9.253, 22.785], [3.318, 9.469, 19.154], [1.621, 6.746, 20.435], [3.349, 8.927, 24.599], [7.054, 7.827, 20.195], [5.99, 7.339, 15.002], [10.181, 7.796, 20.425], [1.594, 1.281, 22.585], [-0.092, 4.062, 19.098], [-0.118, 5.327, 20.94], [1.614, 5.372, 18.994], [5.098, 4.002, 22.785], [6.822, 0.116, 20.916], [8.599, 4.005, 22.788], [5.035, 6.758, 20.475], [1.57, 0.209, 19.023], [3.348, 1.234, 24.539], [-0.153, 6.486, 24.549], [3.35, 10.366, 23.068], [1.679, 8.171, 18.847], [6.848, 6.485, 24.544], [1.599, 4.005, 22.783], [3.33, 7.94, 20.705], [3.318, 3.849, 17.026], [3.353, 0.154, 20.881], [5.134, 1.596, 20.471], [-0.149, 3.675, 24.598], [6.714, 8.745, 17.202], [5.098, 7.781, 24.175], [-0.153, 10.368, 23.069], [5.57, 6.958, 17.114], [6.847, 3.676, 24.6], [-0.176, 0.128, 20.946], [-0.153, 8.929, 24.598], [8.596, 1.282, 22.588], [4.945, 5.601, 18.801], [3.343, 4.124, 19.128], [8.745, 2.644, 18.675], [3.361, 2.718, 20.698], [8.596, 1.494, 20.423], [8.572, 6.493, 20.552], [8.597, 7.782, 24.175], [8.599, 6.533, 22.591], [3.349, 6.485, 24.547], [5.097, 2.53, 24.174], [5.096, 1.28, 22.588], [-0.152, 1.235, 24.541], [1.629, 1.59, 20.51], [6.846, 8.926, 24.599], [6.914, 2.629, 20.54], [5.096, 6.528, 22.591], [6.788, 5.402, 20.903], [8.598, 2.53, 24.174], [1.597, 7.782, 24.178], [1.766, 3.259, 14.961], [3.728, 6.855, 16.314], [-0.152, 5.12, 23.076], [5.099, 9.252, 22.783], [3.349, 5.119, 23.073], [6.849, 1.234, 24.545], [0.023, 9.387, 19.303], [6.849, 5.117, 23.073], [1.597, 6.533, 22.594], [1.598, 2.53, 24.171], [6.849, 10.368, 23.071], [3.348, 3.676, 24.598], [1.695, 2.816, 18.796], [10.039, 9.081, 17.405], [5.286, 9.805, 15.375], [6.215, 5.888, 13.665], [10.214, 4.059, 15.129], [-0.141, 2.645, 20.632], [6.536, 6.854, 11.752], [5.012, 4.123, 14.361], [-0.146, 4.25, 17.069], [0.499, 1.48, 16.472], [6.684, 5.354, 16.889], [4.407, 1.574, 15.036], [2.559, 1.793, 16.653], [8.557, 10.431, 18.964], [5.031, 2.896, 18.823], [6.901, 4.057, 18.648], [3.189, 10.102, 16.994], [2.948, 5.097, 15.184], [1.418, 8.17, 16.228], [9.25, 0.387, 16.65], [3.396, 5.408, 20.888], [-0.124, 9.798, 14.89]]}, "run_times": ["melt and quench of 2 cells with the learned potential PET-MAD, 64 runs (166 atoms): 2,033 to 5,588 s each on 4 vCPUs (AMD EPYC, Intel Xeon).", "r²SCAN relaxation, 128 runs (166 atoms): 487 to 14,001 s each on 16 vCPUs (AMD EPYC, Intel Xeon).", "HSE06 single point, 4 runs (166 atoms): 531 to 1,068 s each on 16 vCPUs (AMD EPYC, Intel Xeon)."]}